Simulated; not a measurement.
{"formula": "PuZrF7", "space_group": "P2_1", "property": "orbital make-up of the electronic states", "method": {"name": "r²SCAN+U (U = 1 eV on Pu), with Löwdin's projections of the states", "program": "dft", "known_error": "We haven't tested it with a U on an f shell, and without a U another choice of orbitals often changes a share by 10 to 60% of itself, and typically moves a centre by 0.1 eV, or by 0.3 for an early metal's d and 0.7 for a metal's p."}, "notes": ["The DFT code projects the states on free atoms' orbitals, made orthogonal by Löwdin's method, and our own script averages over energy, so counts and shares are approximate.", "A shell's centre is the mean energy of the middle 80% of its filled states, over all its element's atoms, and its marks are the means around their 10% and 90% points. Its count includes its share of the bonds, so a formally empty shell has one too.", "What a shell has below the lowest energy that is counted, as in the 2s bands of N, O and F, is left out, so its count can be short.", "Energies are from the valence-band top, and states are counted down to −12 eV. A shell may have gaps between its marks, so its centre is a mean and needn't be a level. Weight in a distant band can pull a mark far out, and the centre too.", "The U lowers the filled states of the shell that it acts on and raises the empty ones, so these figures depend on its size.", "In reality the 5f states of Pu are much changed by spin–orbit coupling and by correlation, which are left out, so their figures are only a rough guide.", "The shares of the highest filled and the lowest empty state are means over any states that are degenerate with them. Those within 0.3 eV can differ, since a flatter band nearby can outweigh that state.", "The rest of the states lies in shells that aren't named, such as most elements' outer s, or in no orbital, as between the atoms. Most metals' empty p shells aren't projected on, so their neighbours' counts and shares take in part of that weight.", "The d shell of Pu is wide enough to take in part of the neighbours' states, so its weight in the filled states can be too high.", "The remaining notes are on the crystal's structure and ground state.", "With spin–orbit coupling a gap in r²SCAN+U is usually too narrow, so it needn't be nearer the real one than the gap without.", "r²SCAN+U can choose the wrong magnetic order, or give one to a crystal that really has none."], "caution": "The crystal's structure or ground state is in some doubt; see the notes after the results.", "values": {"filled_shells": {"Pu 6d": {"electrons_per_atom": 0.9, "centre_eV": -6.15, "lower_mark_eV": -7.3, "upper_mark_eV": -4.9}, "Pu 5f": {"electrons_per_atom": 5.1, "centre_eV": -0.51, "lower_mark_eV": -2.6, "upper_mark_eV": 0.0}, "Zr 4d": {"electrons_per_atom": 1.5, "centre_eV": -6.68, "lower_mark_eV": -7.5, "upper_mark_eV": -5.7}, "F 2p": {"electrons_per_atom": 5.5, "centre_eV": -5.53, "lower_mark_eV": -6.9, "upper_mark_eV": -4.5}}, "shares_within_0.3_eV_of_the_valence_band_top_percent": {"Pu 5f": 96, "F 2p": 3, "the rest": 1}, "shares_within_0.3_eV_of_the_conduction_band_bottom_percent": {"Pu 5f": 93, "F 2p": 2, "Zr 4d": 2, "Pu 6d": 1, "the rest": 1}, "shares_of_the_highest_filled_state_percent": {"Pu 5f": 96, "F 2p": 3, "the rest": 1}, "shares_of_the_lowest_empty_state_percent": {"Pu 5f": 91, "Zr 4d": 5, "Pu 6d": 2, "F 2p": 1, "the rest": 1}, "other_spins_edge_below_the_valence_band_top_eV": 4.11, "other_spins_edge_above_the_conduction_band_bottom_eV": 1.1, "top_and_bottom_have_opposite_spins": false}, "structure": {"cell": {"a": 6.252, "b": 5.853, "c": 8.501, "beta": 102.01}, "sites": [["Pu", "2a", 0.1644, 0, 0.1826], ["Zr", "2a", 0.3039, 0.0101, 0.719], ["F", "2a", 0.0662, 0.6826, 0.0218], ["F", "2a", 0.0531, 0.793, 0.7102], ["F", "2a", 0.1057, 0.2826, 0.7181], ["F", "2a", 0.2523, 1.0044, 0.4791], ["F", "2a", 0.3559, 0.0174, 0.9623], ["F", "2a", 0.451, 0.7368, 0.2789], ["F", "2a", 0.4689, 0.2596, 0.2587]], "relaxed_in": "r²SCAN+U (U = 1 eV on Pu)", "starting_structure": "a guess, made by putting other elements into another crystal's structure, and relaxing or resizing it with learned potentials"}, "ground_state": {"method": "r²SCAN+U", "program": "dft", "energy_above_hull_meV_per_atom": 48, "magnetic_order": "ferromagnetic", "kind_of_order_is_decided_in_this_method": false}, "notes_on_the_results": {"notes": ["The remaining notes are on the crystal's structure and ground state.", "The ground state's moments on plutonium are the spins alone, without the orbital moments that spin–orbit coupling brings. The real moments on plutonium, and their order, may be quite different, or they may vanish.", "The magnetic order is undecided, since the lowest states are too close to rank with confidence.", "The electrons with a U may settle in several states, and this is the lowest that a search found in this cell."]}, "run_times": {"this_property": ["r²SCAN+U single point with density of states (18 atoms, 60 k-points, 630-point k-mesh for the density of states, spin-polarised): 5.7 min on 16 vCPUs (Intel Xeon)."]}}